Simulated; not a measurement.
{"formula": "Cu2FeO4", "space_group": "Imma", "property": "magnetic ground state among collinear orders", "method": {"name": "r²SCAN+U (U = 2.5 eV on Fe)", "program": "dft", "known_error": "On oxides and halides with a U in our tests, it told rightly whether a magnet has a net moment or is an antiferromagnet in 158 of 184, missed measured ordered moments by 0.3 μB on average, and gave an order to 10 of 11 that really have none. Its competing phases and elements may have used any of our builds. Put on one zero, their energies agreed within 0.13 meV per atom in nine of ten, but about one magnetic run in fifty ended in another state."}, "notes": ["The moments are spins alone, and a site's is that within a sphere whose radius is about 0.4 of its atom's shortest bond.", "A label such as Cu1 counts that element's sites, in the structure's order.", "r²SCAN binds monovalent Cu in oxides too weakly against divalent Cu and the metal, by about 0.1 eV for each Cu atom in our test against measurement. So it makes Cu₂O unstable against CuO and Cu, though the real one is stable."], "caution": "Some of these results are doubtful; see the notes after them.", "structure": {"cell": {"a": 6.06, "b": 6.039, "c": 7.828}, "sites": [["Cu", "4c", 0.25, 0.25, 0.25], ["Cu", "4e", 0, 0.25, 0.6195], ["Fe", "4a", 0, 0, 0], ["O", "8h", 0, 0.0287, 0.2544], ["O", "8i", 0.2202, 0.25, -0.0018]], "relaxed_in": "r²SCAN+U (U = 2.5 eV on Fe)", "starting_structure": "a calculated one, made by putting other elements into a structure from the Materials Project or the Crystallography Open Database and relaxing it with the learned potential PET-OMat"}, "values": {"magnetic_order": "antiferromagnetic", "kind_of_order_is_decided_in_this_method": true, "net_moment_μB_per_formula_unit": 0.0, "site_moments_μB": {"Cu1": [0.91, -0.91], "Cu2": [0.66, -0.66], "Fe": [3.94, -3.94], "O1": [0.43, -0.43, 0.26, -0.26], "O2": [0.06, -0.06]}, "list_of_orders": [{"order": "spins opposed in 1/4 of the Cu1–Fe pairs at 2.89 Å, half of the Fe–Fe pairs at 3.03 Å and half of the Cu1–Cu1 pairs at 4.90 Å", "energy_meV_per_magnetic_atom": -4.1}, {"order": "the ground state's order (spins opposed in half of the Cu1–Fe pairs at 2.89 Å, all of the Fe–Fe pairs at 3.03 Å and all of the Cu1–Cu1 pairs at 4.90 Å)", "energy_meV_per_magnetic_atom": -2.1}, {"order": "parallel spins on Cu1 and Fe with Cu2 opposed", "energy_meV_per_magnetic_atom": 0}, {"order": "spins opposed in all of the Cu1–Fe pairs at 2.89 Å, none of the Fe–Fe pairs at 3.03 Å and none of the Cu1–Cu1 pairs at 4.90 Å", "energy_meV_per_magnetic_atom": 7.8}]}, "ground_state": {"method": "r²SCAN+U", "program": "dft", "energy_above_hull_meV_per_atom": 80}, "notes_on_the_results": {"notes": ["By their coarse meshes of k-points, the list's energies can be several meV off.", "Another structure of this formula, one from Alexandria in space group I4_1/amd, lies 15 meV per atom below the crystal.", "Spins are opposed in half of the Cu1–Fe pairs at 2.90 Å and in all of the Fe–Fe pairs at 3.02 Å.", "This is the lowest state found from 21 collinear starts. The list's distances and energies, per Cu or Fe atom, are from rougher runs with fewer k-points, on the structure relaxed from parallel spins. With the two compared states relaxed and with the full k-points, this state lies 9.2 meV per Cu or Fe atom below the state whose large Cu and Fe spins are parallel. The order that is lowest in the list ends 0.4 meV per Cu or Fe atom above this one. The list leaves out further states, from +5.8 up.", "In its magnetic order, a distortion shifts atoms by up to 0.02 Å, which is averaged out in the structure that is given.", "The electrons with a U may settle in several states, and this is the lowest that a search found in this cell.", "The crystal has moments on Cu, which has no U, and in our tests on such compounds so narrow a gap in r²SCAN+U was typically a seventh of HSE06's."]}}